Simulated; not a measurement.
{"formula": "ScPSe2S2", "space_group": "P-1", "property": "refractive index and optical absorption", "method": {"name": "r²SCAN+rVV10 by independent particles, moved to HSE06's gap, without excitons, local fields, phonons or spin–orbit coupling", "program": "dft", "known_error": "In our tests on 54 crystals with direct gaps over 1.2 eV, it missed the refractive index measured below the gap by 3% on average, while Abbe numbers were about a quarter too high, and absorption near the edge was often only half the measured."}, "notes": ["Local fields would lower the index and the absorption most for light polarised perpendicular to its layers. In our tests on four layered semiconductors, that index less the one within the layers was 0.2 to 0.6 too high, so a large birefringence may be half the real one, and a small one many times too small or of the wrong sign.", "The onsets share the error of HSE06's gap. In our tests on 150 semiconductors to which it gave 1 to 4 eV, HSE06 missed the measured gap by 0.3 eV on average, and was up to about 1 eV too narrow in ionic ones.", "Coordinates of k are in the reciprocal axes of the conventional cell.", "The remaining notes are on the crystal's structure and ground state.", "The gap in r²SCAN+rVV10 is typically 20 to 30% too narrow, by our tests."], "structure": {"cell": {"a": 6.354, "b": 6.606, "c": 6.871, "alpha": 86.88, "beta": 89.64, "gamma": 80.6}, "sites": [["Sc", "2i", 0.2081, 0.19, 0.062], ["P", "2i", 0.3057, 0.769, 0.8077], ["Se", "2i", 0.1092, 0.5264, 0.7731], ["Se", "2i", 0.4174, 0.2622, 0.3793], ["S", "2i", 0.0745, 0.0243, 0.7521], ["S", "2i", 0.406, 0.7862, 0.09]], "relaxed_in": "r²SCAN+rVV10", "starting_structure": "a calculated one from the Open Quantum Materials Database"}, "values": {"refractive_index_at_long_wavelengths": 2.54, "electronic_permittivity": 6.47, "refractive_index_at_589_nm": 2.78, "refractive_index_at_589_nm_by_polarisation": {"at 33° from c": 2.6, "at 31° from b": 2.76, "at 4° from a": 2.96}, "birefringence_at_long_wavelengths": 0.275, "birefringence_at_589_nm": 0.363, "abbe_number": null, "onset_of_direct_absorption_at_1_per_μm_eV": 2.25, "onset_above_band_gap_eV": 0.17, "onset_of_direct_absorption_at_10_per_μm_eV": 3.09, "direct_absorption_at_589_nm_per_μm": 0, "efficiency_of_an_ideal_solar_cell_0.5_μm_thick_by_direct_absorption_percent": 15.1}, "ground_state": {"method": "r²SCAN+rVV10", "program": "dft", "energy_above_hull_meV_per_atom": 5, "magnetic_order": "none"}, "notes_on_the_results": {"notes": ["Every transition is moved up by 0.62 eV, which makes the least direct gap 2.22 eV, as in HSE06. The band gap in HSE06 is 2.08 eV, and without phonons nothing is absorbed between the two.", "The transition across r²SCAN+rVV10's least direct gap, at a point near k = (0.11, 0.01, 0.4), is weak: its Kane energy 2|p|²/m is 0.24 eV, as a mean over polarisations. The first transition at that point whose mean Kane energy is 1 eV or more lies 1.35 eV higher.", "Some polarisation reaches 1 per μm at 2.22 eV, and at 2.66 eV all of them do, a spread of 0.44 eV. The first polarisation lies at 43° from a and the last at 6° from b, 71° apart.", "Up to 9 eV, the mean ε₂, smoothed by 0.1 eV, has a peak of 8.2 at 5.6 eV.", "The mean index rises by 0.2015 from 656 to 486 nm, for an Abbe number of 8.8, which doesn't count, since the crystal absorbs at or near those wavelengths.", "Sunlight (AM1.5G) offers 12.8 mA/cm² above the band gap of 2.08 eV, of which a film 500 nm thick on a mirror, with no reflection at its front, absorbs 9.3 by direct transitions. With only the radiative loss of a perfect absorber with that gap, a film's efficiency would be 15.1%."]}, "run_times": {"this_property": ["HSE06 single point with band energies (12 atoms, 60 k-points, bands at 9 k-points): 30 s on 32 vCPUs (AMD EPYC).", "r²SCAN+rVV10 single point with independent-particle optics (12 atoms, 60 k-points, 123 bands, k·p interpolation between the k-points): 25 s on 16 vCPUs (AMD EPYC).", "r²SCAN+rVV10 single point with independent-particle optics (12 atoms, 60 k-points, 1 k-point for the optics, 31 empty bands): 13 s on 16 vCPUs (AMD EPYC).", "Together these used 26 vCPU-minutes."]}}